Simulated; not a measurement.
{"series": "A molecule breaks one of a surface atom's bonds (the proton's relay: none; the surface: Si(100)-(2×1), with one Cl on each dimer atom; the site: 1; the bond: to Cl; the atom's end groups: Cl; the atom's bonds to the solid: 3)", "what_changes": "the etchant", "about": "These values are gathered from the members' own records, and the series may have further members that aren't given here. A pair of members is compared in the methods that have both. The methods disagree on it if two put it in opposite orders, each by more than any stated margin, and it's otherwise too close to tell if one is within that margin. Signs are counted likewise. A percentage is null where the mean size is within the margin. Agreement between methods doesn't show that they're right.", "quantities": [{"quantity": "the barrier from the lowest earlier minimum on the surface to the saddle, in eV"}, {"quantity": "the largest rise on the whole way from the reactants to the products, any desorption included, in eV"}, {"quantity": "the saddle's energy from the gas, in eV", "methods_and_checks": ["Plane-wave PAW DFT on slabs in VASP 6.6.1, with no zero-point terms. A learned potential proposed the structures, r²SCAN+rVV10 converged them, and any other method is a single point on those. Where 17 saddles from the same search were set against experiments, mostly for small molecules on silicon and metals, r²SCAN+rVV10's energy from the gas was off by 0.38 eV on average (70% of their mean size), and too low in 16. Against seven measured activation energies of eliminations from silanes, halodisilanes and germanes in the gas, r²SCAN+rVV10 with zero-point terms was off by 0.18 eV on average (8%), and missed our mark on the changes between like reactions (0.28 eV off, or about 100% of their mean size). On those molecules ωB97M-V (7%) and CCSD(T) (5%) met our marks. The highest step of one atom's removal didn't predict the measured activation energies of eight whole etches of Si and SiO₂, and missed our mark. Three of those, all by halogens or their atoms, had a stage for which no path to a stable product was found, and the other five were off by 0.8 eV on average (about 80%). These checks, and any counts of repeated searches, are from calculations in our DFT code, another code. The quickest 26 of 28 steps that were searched afresh in both codes had the same sort of outcome, though in one a search found only a part of the path. Their r²SCAN+rVV10 barriers and other energies differed by a mean 0.018 eV (under 2%), and by at most 0.05 eV but for two reaction energies (0.13 and 0.28 eV), whose searches probably found different products. The other 2 weren't compared. RPBE has no dispersion term, so can put a state that dispersion binds, as it does a large adsorbed molecule, far too high. The methods' agreement is therefore also counted without it. A value “on a cluster” is a hybrid's on the slab, corrected to the named method on a cluster that is cut from it, and so isn't independent of that hybrid's."], "agreement": {"margin": 0.03, "all methods but CCSD(T) on a cluster and RPBE and ωB97M-V on a cluster": {"on_each_pair's_order": {"agree": 3, "disagree": 0}}, "all methods": {"on_each_pair's_order": {"agree": 0, "disagree": 2, "too_close_to_tell": 1}}, "HSE06-D3(BJ) against r²SCAN+rVV10": {"on_each_pair's_order": {"agree": 3, "disagree": 0}, "mean_difference": 0.127, "mean_absolute_difference_as_percent_of_the_mean_size": 22.2}, "rev-vdW-DF2 against r²SCAN+rVV10": {"on_each_pair's_order": {"agree": 3, "disagree": 0}, "mean_difference": -0.0533, "mean_absolute_difference_as_percent_of_the_mean_size": 9.4}, "CCSD(T) on a cluster against r²SCAN+rVV10": {"on_each_pair's_order": {"agree": 3, "disagree": 0}, "mean_difference": 0.23, "mean_absolute_difference_as_percent_of_the_mean_size": 40.4}, "RPBE against r²SCAN+rVV10": {"on_each_pair's_order": {"agree": 0, "disagree": 2, "too_close_to_tell": 1}, "mean_difference": 0.743, "mean_absolute_difference_as_percent_of_the_mean_size": 130.4}, "ωB97M-V on a cluster against r²SCAN+rVV10": {"on_each_pair's_order": {"agree": 3, "disagree": 0}, "mean_difference": 0.103, "mean_absolute_difference_as_percent_of_the_mean_size": 18.1}}}, {"quantity": "the adsorption energy, in eV"}, {"quantity": "the reaction energy, in eV", "methods_and_checks": ["Plane-wave PAW DFT on slabs in VASP 6.6.1, with no zero-point terms. A learned potential proposed the structures, r²SCAN+rVV10 converged them, and any other method is a single point on those. Where 17 saddles from the same search were set against experiments, mostly for small molecules on silicon and metals, r²SCAN+rVV10's energy from the gas was off by 0.38 eV on average (70% of their mean size), and too low in 16. Against seven measured activation energies of eliminations from silanes, halodisilanes and germanes in the gas, r²SCAN+rVV10 with zero-point terms was off by 0.18 eV on average (8%), and missed our mark on the changes between like reactions (0.28 eV off, or about 100% of their mean size). On those molecules ωB97M-V (7%) and CCSD(T) (5%) met our marks. The highest step of one atom's removal didn't predict the measured activation energies of eight whole etches of Si and SiO₂, and missed our mark. Three of those, all by halogens or their atoms, had a stage for which no path to a stable product was found, and the other five were off by 0.8 eV on average (about 80%). These checks, and any counts of repeated searches, are from calculations in our DFT code, another code. The quickest 26 of 28 steps that were searched afresh in both codes had the same sort of outcome, though in one a search found only a part of the path. Their r²SCAN+rVV10 barriers and other energies differed by a mean 0.018 eV (under 2%), and by at most 0.05 eV but for two reaction energies (0.13 and 0.28 eV), whose searches probably found different products. The other 2 weren't compared. RPBE has no dispersion term, so can put a state that dispersion binds, as it does a large adsorbed molecule, far too high. The methods' agreement is therefore also counted without it. A value “on a cluster” is a hybrid's on the slab, corrected to the named method on a cluster that is cut from it, and so isn't independent of that hybrid's."]}]}